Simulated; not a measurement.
{"material": "VN on Cd₂SeTe(001)", "family": "semiconductors under one contact", "design": {"semiconductor": "Cd2SeTe", "face": "(001)", "contact": "VN"}, "name": "VN on Cd₂SeTe(001)", "semiconductor": "Cd2SeTe", "semiconductor_face": "(001)", "contact": "VN", "contact_structure": "rock salt", "contact_space_group": "Fm-3m", "spin": "none, so any magnetic order is left out", "terminating_element": null, "segregated_element": null, "method": "Periodic cells of alternating semiconductor and contact, each with two interfaces and its own orientation of the contact, which takes the strain. The learned potential PET-MAD chose each cell's endings and arrangement. Our DFT code then relaxed all but the semiconductor's middle in r²SCAN (PAW, 480 eV). A barrier joins r²SCAN's Fermi level to the bulk's HSE06 band edges through the electrostatic potential in that middle, with spin–orbit coupling in the valence edge. It and the interface energy are means of the cell's two interfaces. The interface energy is against the bulk semiconductor and a bulk supercell of the strained contact that is free to distort, at the chemical potentials given, which are in the middle of any range that is left free, and against the pure element for any added atoms. That supercell has the area in which the cell was searched, and is at least 8 Å thick. The interface energy with no reservoir has each cell at the potentials that favour it least, of those that the two crystals allow with the difference between the two mixed elements held as given. A relaxation has settled once its forces are under 0.12 eV/Å and the next step promises under 0.03 eV, or once they are under 0.35 eV/Å and two steps have gained under 0.03 eV.", "check_against_measurements": {"summary": "The calculated electron barriers were compared with 84 published values, for cleanly laid metals and a few silicides on 16 semiconductors, and their difference between two semiconductors under one contact was 0.42 eV off (root mean square), or 0.38 eV without two partly finished cases. Diamond, SiC, GaN and ZnO were then set aside, as their barriers had been 0.6 to 1.2 eV off in separate checks of changing the contact, and on the other eleven it was 0.30 eV off, against 0.58 eV for predicting none, with barriers that were 0.16 eV too low on average, and nearly 0.4 eV on ZnS, ZnTe and CdTe. The difference between two contacts on one III–V crystal was worse than predicting none, and so was that between two nitrides or other such compounds on Si or Ge. On Ge, counting a later comparison, six of the seven contacts that were calculated under 0.35 eV measure 0.49 to 0.60. The ordered alloys, InAs, GaSb, AlSb, AlP, BP, BAs, BeTe, CdSe, the polar faces of CdS, compound contacts on any of these but Si and Ge, hole barriers, interface energies and the effect of changing the face are unchecked.", "properties": {"electron barrier": {"bar": "missed, with an error in a change of 0.42 eV, against a bar of 0.40 and 1.50 for predicting no change, once two partly finished cases are counted", "least_change_taken_as_resolved": "0.45 eV"}}, "failed": {"a barrier's change between two contacts on one III–V crystal": "an error in a change of 0.22 eV, against a bar of 0.40 and 0.17 for predicting no change", "a barrier's change between two nitrides or other such compounds on Si or Ge": "an error in a change of 0.36 eV, against a bar of 0.40 and 0.26 for predicting no change"}}, "notes": ["with one cell, the barrier is that of the arrangement found, and another search could give a different one", "every interface is clean and at 0 K; the search lets the outer 3 to 4 Å of each crystal mix, which for a reactive metal can take up most or all of the contact, as that may be only 11 Å thick", "the search is short and can miss the lowest arrangement, and the barriers have no image lowering or band bending", "the k-mesh is shifted to leave out the zone's centre, so states at a band's very edge aren't sampled; a negative barrier means that the Fermi level lies in the band, and its size is rough", "VASP supplied the band edges' small steps from the k-mesh to the true extrema, and the spin–orbit shift", "the two mixed elements' chemical potentials differ as the energies of formation of CdSe and CdTe do, or as nearly as the contact allows", "Cd₂SeTe is an ordered crystal, which stands for the alloy with equal parts", "a parent compound's calculated gap is 0.2 to 0.4 eV too narrow, so this crystal's is probably narrower than the real alloy's"], "caution": "Some of these results are doubtful; see the notes after them.", "electron_barrier_eV": -0.17, "hole_barrier_eV": 1.27, "hse06_band_gap_eV": 1.1, "interface_energy_J_per_m2": 1.01, "interface_energy_with_no_reservoir_J_per_m2": 1.69, "values_are": "means over the cells", "cells_without_a_result": 0, "barrier_standard_error_eV": 0.14, "barrier_standard_error_is": "from the 0.14 eV by which such a contact's cells usually scatter", "chemical_potentials_against_the_elements_eV": {"Cd": -0.55, "Se": -0.95, "Te": -0.55, "V": -1.15, "N": -1.15}, "cells": [{"contact_face": "(100)", "contact_strains_percent": [-1.8, -1.8], "area_angstrom2": 40.5, "formula": "Cd16N33Se10Te8V35", "electron_barrier_eV": -0.17, "hole_barrier_eV": 1.27, "interface_energy_J_per_m2": 1.01, "rough_electron_barriers_at_the_semiconductors_upper_and_lower_faces_from_the_field_in_its_middle_eV": [-0.12, -0.22], "k_mesh": [4, 4, 1], "largest_force_eV_per_angstrom": 0.154, "relaxation_settled": true, "thickest_mixed_layer_angstrom": 0.0, "contact_atoms": 68, "contact_atoms_over_3.6_angstrom_from_the_semiconductors": 50, "structure_from_the_learned_potential": {"lattice_angstrom": [[4.5, 4.501, 0.0], [-4.5, 4.501, 0.0], [-2.234, 0.286, 42.768]], "species": ["V", "N", "N", "N", "N", "N", "V", "V", "V", "V", "V", "V", "V", "V", "N", "V", "N", "N", "N", "Se", "Se", "Cd", "Cd", "Te", "Te", "Cd", "Cd", "Se", "Se", "Cd", "Cd", "Te", "Te", "Cd", "Cd", "Se", "Se", "Cd", "Cd", "Te", "Te", "Cd", "Cd", "Se", "Se", "Cd", "Cd", "Te", "Te", "Cd", "Cd", "Se", "Se", "N", "N", "V", "N", "N", "V", "V", "V", "V", "V", "V", "V", "V", "N", "V", "N", "N", "N", "N", "N", "N", "N", "N", "N", "V", "V", "V", "V", "V", "N", "N", "N", "N", "N", "V", "V", "V", "V", "V", "N", "N", "N", "N", "N", "V", "V", "V", "V", "V"], "cartesian_positions_angstrom": [[-2.425, 4.958, -18.869], [2.124, 4.878, -18.737], [-1.493, 3.148, -18.711], [1.124, 2.207, -18.687], [0.292, 8.49, -18.682], [-0.582, 5.794, -18.661], [0.369, 4.08, -18.609], [1.275, 6.672, -18.496], [-1.561, 7.514, -18.732], [-0.67, 1.301, -18.544], [-1.524, 3.021, -16.751], [0.204, 8.5, -16.745], [1.121, 2.246, -16.767], [-0.564, 5.864, -16.747], [0.24, 3.997, -16.62], [2.042, 4.962, -16.583], [2.969, 3.116, -16.674], [1.15, 6.75, -16.46], [-0.632, 1.312, -16.508], [-2.4, 4.986, -15.056], [1.853, 4.632, -14.065], [-2.174, 6.836, -12.948], [2.339, 6.344, -12.24], [-0.104, 6.793, -11.015], [0.211, 2.245, -10.981], [-0.023, 4.531, -9.297], [-0.002, 0.015, -9.238], [2.231, 4.512, -7.828], [-2.245, 4.49, -7.818], [-2.25, 6.751, -6.324], [2.25, 6.751, -6.324], [0.0, 6.751, -4.631], [0.0, 2.25, -4.631], [0.0, 0.0, -2.94], [0.0, 4.501, -2.94], [2.25, 4.501, -1.47], [-2.25, 4.501, -1.47], [-2.25, 6.751, 0.0], [2.25, 6.751, 0.0], [0.0, 6.751, 1.693], [0.0, 2.25, 1.693], [0.0, 0.0, 3.384], [0.0, 4.501, 3.384], [2.25, 4.501, 4.854], [-2.25, 4.501, 4.854], [-2.25, 6.751, 6.324], [2.25, 6.751, 6.324], [0.01, 6.663, 8.053], [-0.015, 2.465, 8.045], [4.047, 4.597, 9.305], [0.089, 4.612, 9.994], [2.353, 4.029, 11.122], [-1.83, 4.357, 12.046], [-0.1, 0.769, 13.537], [1.657, 6.165, 13.596], [2.598, 4.406, 13.64], [0.797, 3.418, 13.643], [-0.99, 7.057, 13.65], [1.715, 1.608, 13.77], [0.775, 7.963, 13.804], [-1.019, 2.538, 13.766], [-0.127, 5.251, 13.802], [-0.139, 0.692, 15.56], [1.777, 6.086, 15.598], [0.815, 3.485, 15.581], [-1.042, 6.989, 15.629], [1.663, 1.629, 15.741], [-1.9, 4.353, 15.638], [-0.981, 2.538, 15.722], [0.801, 7.902, 15.758], [-0.081, 5.249, 15.776], [2.608, 4.299, 15.771], [-1.865, 4.338, 17.735], [1.716, 6.178, 17.793], [0.829, 3.388, 17.728], [-0.157, 0.73, 17.714], [-0.999, 7.016, 17.885], [2.517, 4.36, 17.931], [1.644, 1.552, 17.956], [0.809, 8.003, 17.919], [-0.022, 5.192, 17.95], [-0.938, 2.581, 17.952], [0.813, 7.874, 19.922], [-0.183, 5.188, 19.913], [-1.025, 2.485, 19.938], [2.623, 4.297, 19.944], [1.703, 1.654, 19.977], [0.783, 3.448, 19.772], [-0.032, 0.685, 19.744], [-0.946, 7.041, 20.075], [-1.992, 4.319, 19.799], [1.635, 6.014, 19.877], [-1.077, 6.978, 22.131], [-1.939, 4.306, 21.976], [1.694, 6.1, 22.006], [0.768, 3.458, 21.924], [-0.122, 0.687, 21.882], [-0.965, 2.496, 22.088], [2.626, 4.284, 22.016], [1.568, 1.644, 22.118], [0.719, 7.849, 21.93], [-0.107, 5.318, 21.865]]}, "structure_relaxed_in_r2scan": {"lattice_angstrom": [[4.5, 4.501, 0.0], [-4.5, 4.501, 0.0], [-2.236, 0.566, 42.386]], "species": ["V", "N", "N", "N", "N", "N", "V", "V", "V", "V", "V", "V", "V", "V", "N", "V", "N", "N", "N", "Se", "Se", "Cd", "Cd", "Te", "Te", "Cd", "Cd", "Se", "Se", "Cd", "Cd", "Te", "Te", "Cd", "Cd", "Se", "Se", "Cd", "Cd", "Te", "Te", "Cd", "Cd", "Se", "Se", "Cd", "Cd", "Te", "Te", "Cd", "Cd", "Se", "Se", "N", "N", "V", "N", "N", "V", "V", "V", "V", "V", "V", "V", "V", "N", "V", "N", "N", "N", "N", "N", "N", "N", "N", "N", "V", "V", "V", "V", "V", "N", "N", "N", "N", "N", "V", "V", "V", "V", "V", "N", "N", "N", "N", "N", "V", "V", "V", "V", "V"], "cartesian_positions_angstrom": [[-2.557, 4.669, -18.715], [1.957, 4.562, -18.527], [-1.671, 2.876, -18.477], [0.973, 1.89, -18.44], [0.15, 8.218, -18.431], [-0.747, 5.513, -18.395], [0.192, 3.784, -18.435], [1.108, 6.368, -18.261], [-1.703, 7.216, -18.569], [-0.889, 1.018, -18.419], [-1.649, 2.707, -16.538], [-0.001, 8.212, -16.52], [1.001, 1.991, -16.534], [-0.682, 5.57, -16.477], [0.083, 3.714, -16.383], [1.853, 4.687, -16.423], [2.797, 2.81, -16.434], [1.016, 6.526, -16.219], [-0.769, 1.009, -16.333], [-2.524, 4.76, -14.769], [1.637, 4.484, -13.868], [-2.094, 6.713, -12.871], [2.438, 6.32, -12.317], [0.007, 6.814, -10.972], [0.222, 2.242, -10.904], [-0.038, 4.552, -9.29], [-0.03, 0.021, -9.201], [2.211, 4.508, -7.787], [-2.249, 4.494, -7.786], [-2.25, 6.751, -6.324], [2.25, 6.751, -6.324], [0.0, 6.751, -4.631], [0.0, 2.25, -4.631], [0.0, 0.0, -2.94], [0.0, 4.501, -2.94], [2.25, 4.501, -1.47], [-2.25, 4.501, -1.47], [-2.25, 6.751, 0.0], [2.25, 6.751, 0.0], [0.0, 6.751, 1.693], [0.0, 2.25, 1.693], [0.0, 0.0, 3.384], [0.0, 4.501, 3.384], [2.25, 4.501, 4.854], [-2.25, 4.501, 4.854], [-2.25, 6.751, 6.324], [2.25, 6.751, 6.324], [0.018, 6.794, 8.027], [-0.013, 2.51, 7.995], [4.096, 4.724, 9.412], [0.007, 4.724, 9.954], [2.258, 3.88, 10.94], [-1.982, 4.288, 11.819], [-0.265, 0.643, 13.288], [1.484, 6.086, 13.345], [2.4, 4.277, 13.472], [0.603, 3.318, 13.408], [-1.203, 6.913, 13.47], [1.511, 1.575, 13.574], [0.5, 7.845, 13.622], [-1.2, 2.38, 13.548], [-0.228, 5.139, 13.628], [-0.272, 0.636, 15.355], [1.56, 6.006, 15.407], [0.594, 3.37, 15.415], [-1.18, 6.942, 15.506], [1.505, 1.544, 15.573], [-2.088, 4.239, 15.504], [-1.183, 2.433, 15.517], [0.617, 7.833, 15.585], [-0.282, 5.151, 15.616], [2.423, 4.234, 15.615], [-2.035, 4.234, 17.621], [1.53, 6.115, 17.598], [0.627, 3.276, 17.565], [-0.352, 0.641, 17.518], [-1.182, 6.938, 17.739], [2.299, 4.248, 17.746], [1.475, 1.423, 17.851], [0.572, 7.936, 17.742], [-0.174, 5.123, 17.803], [-1.125, 2.439, 17.792], [0.671, 7.795, 19.75], [-0.344, 5.151, 19.786], [-1.177, 2.452, 19.761], [2.525, 4.252, 19.765], [1.54, 1.658, 19.859], [0.663, 3.467, 19.583], [-0.126, 0.64, 19.534], [-1.116, 6.988, 19.945], [-2.177, 4.325, 19.681], [1.496, 5.918, 19.624], [-1.29, 6.962, 21.997], [-2.104, 4.255, 21.828], [1.547, 6.051, 21.817], [0.596, 3.437, 21.768], [-0.28, 0.605, 21.69], [-1.112, 2.443, 21.913], [2.459, 4.26, 21.821], [1.381, 1.593, 21.951], [0.527, 7.755, 21.767], [-0.318, 5.304, 21.761]]}}], "notes_on_the_results": {"notes": ["in cell 1 the two interfaces together are rich in the semiconductor's anions, as the search could choose among a face's endings and add atoms; a real contact with fewer to draw on could have another barrier", "at this strain the contact's ideal crystal is unstable, and distorts in the cell as it does in the bulk; the interface energy is rough, since a thin film needn't distort just as that bulk does, and each 0.03 eV an atom between them is worth about 0.4 J/m², or 40% of the interface energy", "at electron barriers under 0.14 eV the Fermi level is inside r²SCAN's own conduction band, whose electrons may hold the barrier up", "the search could add or remove atoms at the chemical potentials given, as if from a reservoir, and the interface energy includes what that gained; had the two crystals been their only source, with pure elements left over or the alloy's proportions shifted, the same cells would give 1.69 J/m², or less if those elements reacted in turn", "along (001) this ordered alloy is a stack of pure planes, and the search tried only three of each face's four endings, so which parent compound's layer meets the contact, and a surplus of up to a plane, may come from that limit or from only a slight preference"]}, "run_times": ["structure search with the learned potential PET-MAD, 3 runs (93 to 189 atoms): 626 to 1,164 s each on 16 vCPUs (AMD EPYC).", "r²SCAN relaxation in our DFT code (102 atoms): 315 s on 16 vCPUs (AMD EPYC).", "r²SCAN single point in our DFT code (102 atoms): 229 s on 16 vCPUs (AMD EPYC).", "relaxation of the strained bulk contact with the learned potential PET-MAD (2 atoms): 14 s on 4 vCPUs (AMD EPYC).", "relaxations of a shaken bulk supercell with the learned potential PET-MAD (40 atoms): 52 s on 16 vCPUs (AMD EPYC).", "r²SCAN relaxation of a bulk supercell of the contact in our DFT code (40 atoms): 390 s on 16 vCPUs (Intel Xeon).", "r²SCAN single point of a bulk supercell of the contact in our DFT code, 2 runs (40 atoms): 28 to 39 s each on 16 vCPUs (AMD EPYC, Intel Xeon).", "r²SCAN single points of the bulk references in our DFT code (2 atoms): 15 s on 16 vCPUs (Intel Xeon)."]}